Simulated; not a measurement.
{"formula": "Ba2CaAlGe2", "space_group": "Ibam", "property": "orbital make-up of the electronic states", "method": {"name": "r²SCAN, with Löwdin's projections of the states", "program": "our DFT code", "known_error": "In our tests on 61 crystals, our DFT code and VASP agreed within 0.05 eV on a centre and 1 point on a share nine times in ten, but another choice of orbitals often changes a share by 10 to 60% of itself, and typically moves a centre by 0.1 eV, or by 0.3 for an early metal's d and 0.7 for a metal's p."}, "notes": ["Our DFT code projects the states on free atoms' orbitals, made orthogonal by Löwdin's method, and our own script averages over energy, so counts and shares are approximate.", "A shell's centre is the mean energy of the middle 80% of its filled states, over all its element's atoms, and its marks are the means around their 10% and 90% points. Its count includes its share of the bonds, so a formally empty shell has one too.", "Energies are from the Fermi level, and states are counted down to −17 eV. A shell may have gaps between its marks, so its centre is a mean and needn't be a level. Weight in a distant band can pull a mark far out, and the centre too.", "Densities of states are of both spins, and are converged to about 5%, except beside narrow peaks and in dips. Those at the Fermi level are averaged over about 0.1 eV, so beside a steep edge they take in its tail.", "The rest of the states lies in shells that aren't named, such as most elements' outer s, or in no orbital, as between the atoms. Most metals' empty p shells aren't projected on, so their neighbours' counts and shares take in part of that weight.", "The empty d shells of Ba and Ca are projected on for the shares, and not for the counts.", "The d shells of Ba and Ca are wide enough to take in part of the neighbours' states, so their weight at the Fermi level can be too high.", "These states are calculated without spin–orbit coupling, which would split Ba 5p."], "caution": "The crystal's structure or ground state is in some doubt; see the notes after the results.", "structure": {"cell": {"a": 7.064, "b": 15.051, "c": 6.871}, "sites": [["Ba", "8j", 0.2168, 0.3228, 0], ["Ca", "4a", 0, 0, 0.25], ["Al", "4b", 0.5, 0, 0.25], ["Ge", "8j", 0.2152, 0.5918, 0]], "relaxed_in": "r²SCAN", "starting_structure": "a calculated one from the Alexandria database"}, "values": {"filled_shells": {"Ba 5p": {"electrons_per_atom": 6.0, "centre_eV": -14.5, "lower_mark_eV": -14.8, "upper_mark_eV": -14.3}, "Al 3p": {"electrons_per_atom": 2.1, "centre_eV": -4.29, "lower_mark_eV": -9.5, "upper_mark_eV": -1.7}, "Ge 4s": {"electrons_per_atom": 1.6, "centre_eV": -8.33, "lower_mark_eV": -9.6, "upper_mark_eV": -4.6}, "Ge 4p": {"electrons_per_atom": 3.9, "centre_eV": -2.18, "lower_mark_eV": -4.5, "upper_mark_eV": -1.1}}, "states_at_the_fermi_level_per_eV_per_atom": 0.47, "mean_states_per_eV_per_atom_in_ranges_from_the_fermi_level": {"−1.5 to 0 eV": 0.4, "−0.3 to 0 eV": 0.38, "0 to 0.3 eV": 0.54, "0 to 1.5 eV": 0.74}, "shares_at_the_fermi_level_percent": {"Ba 5d": 58, "Ca 3d": 11, "Ge 4p": 7, "Al 3p": 5, "Ge 4s": 1, "the rest": 18}, "states_at_the_fermi_level_per_eV_per_atom_of_its_element": {"Ba 5d": 0.82, "Ca 3d": 0.3, "Al 3p": 0.15, "Ge 4s": 0.016, "Ge 4p": 0.1}}, "ground_state": {"method": "r²SCAN", "program": "our DFT code", "energy_above_hull_meV_per_atom": 69, "magnetic_order": "ferromagnetic", "kind_of_order_is_decided_in_this_method": false}, "notes_on_the_results": {"notes": ["Within 1.5 eV of the Fermi level the density of states, per eV and atom and averaged over about 0.1 eV, is highest (1.20) at the upper end of that range. Within 1.5 eV of the Fermi level it is lowest (0.047) at −0.70 eV.", "The remaining notes are on the crystal's structure and ground state.", "The magnetic order is undecided, since a rougher run with opposed spins, which are slight within the atomic spheres, ended near or below parallel spins and wasn't followed up. DFT often gives a metal weak moments that the real one lacks, so this one's may not be real."]}, "run_times": {"this_property": ["Our DFT code, r²SCAN single point with density of states, 2 runs (12 atoms, 6×6×6 k-mesh, 11×11×11 k-mesh for the density of states, spin-polarised): 88 s to 1.7 min each on 16 vCPUs (AMD EPYC).", "Of these, the runs added for the analysis of the shells (methods run: r²SCAN) used 23 vCPU-minutes.", "Of these, the runs added for the analysis of the Fermi level (methods run: r²SCAN) used 27 vCPU-minutes.", "A calculation may also rest on runs that weren't added for it."]}}